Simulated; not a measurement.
{"formula": "Cs2Ca(CO3)2", "space_group": "R-3m", "property": "orbital make-up of the electronic states", "method": {"name": "r²SCAN, with Löwdin's projections of the states", "program": "our DFT code", "known_error": "In our tests on 61 crystals, our DFT code and VASP agreed within 0.05 eV on a centre and 1 point on a share nine times in ten, but another choice of orbitals often changes a share by 10 to 60% of itself, and typically moves a centre by 0.1 eV, or by 0.3 for an early metal's d and 0.7 for a metal's p."}, "notes": ["Our DFT code projects the states on free atoms' orbitals, made orthogonal by Löwdin's method, and our own script averages over energy, so counts and shares are approximate.", "A shell's centre is the mean energy of the middle 80% of its filled states, over all its element's atoms, and its marks are the means around their 10% and 90% points. Its count includes its share of the bonds, so a formally empty shell has one too.", "What a shell has below the lowest energy that is counted, as in the 2s bands of N, O and F, is left out, so its count can be short.", "Energies are from the valence-band top, and states are counted down to −12 eV, or −17 for Cs 5p. A shell may have gaps between its marks, so its centre is a mean and needn't be a level. Weight in a distant band can pull a mark far out, and the centre too.", "The shares of the highest filled and the lowest empty state are means over any states that are degenerate with them. Those within 0.3 eV can differ, since a flatter band nearby can outweigh that state.", "The rest of the states lies in shells that aren't named, such as most elements' outer s, or in no orbital, as between the atoms. Most metals' empty p shells aren't projected on, so their neighbours' counts and shares take in part of that weight.", "The empty d shell of Ca is projected on for the shares, and not for the counts.", "The empty d shell of Cs isn't projected on, so the other atoms' shares take in part of that weight.", "The d shell of Ca is wide enough to take in part of the neighbours' states, so its weight in the filled states can be too high.", "These states are calculated without spin–orbit coupling, which would split Cs 5p.", "The remaining notes are on the crystal's structure and ground state.", "The gap in r²SCAN is typically 20 to 30% too narrow, by our tests."], "structure": {"cell": {"a": 5.618, "c": 19.908}, "sites": [["Cs", "6c", 0, 0, 0.214], ["Ca", "3a", 0, 0, 0], ["C", "6c", 0, 0, 0.3987], ["O", "18h", 0.1327, 0.8673, 0.6007]], "relaxed_in": "r²SCAN", "starting_structure": "a calculated one, made by putting other elements into a structure from the Materials Project or the Crystallography Open Database and relaxing it with the learned potential PET-OMat"}, "values": {"filled_shells": {"Cs 5p": {"electrons_per_atom": 5.9, "centre_eV": -6.95, "lower_mark_eV": -7.7, "upper_mark_eV": -5.7}, "C 2p": {"electrons_per_atom": 1.4, "centre_eV": -5.82, "lower_mark_eV": -6.8, "upper_mark_eV": -5.4}, "O 2p": {"electrons_per_atom": 4.9, "centre_eV": -3.02, "lower_mark_eV": -7.1, "upper_mark_eV": -0.6}}, "shares_within_0.3_eV_of_the_valence_band_top_percent": {"O 2p": 98, "the rest": 2}, "shares_within_0.3_eV_of_the_conduction_band_bottom_percent": {"Ca 3d": 31, "C 2p": 25, "O 2p": 12, "the rest": 32}, "shares_of_the_highest_filled_state_percent": {"O 2p": 99, "the rest": 1}, "shares_of_the_lowest_empty_state_percent": {"Ca 3d": 38, "C 2p": 27, "O 2p": 10, "the rest": 25}}, "ground_state": {"method": "r²SCAN", "program": "our DFT code", "energy_above_hull_meV_per_atom": 0, "magnetic_order": "none"}, "notes_on_the_results": {"notes": ["The highest energy at which Cs 5p holds most of the states is −6.42 eV, with no empty range between that and the next filled states."]}, "run_times": {"this_property": ["Our DFT code, r²SCAN single point with density of states, 2 runs (11 atoms, 6×6×6 k-mesh, 12×12×12 k-mesh for the density of states): 11 to 15 s each on 16 vCPUs.", "Of these, the runs added for the analysis of the shells (methods run: r²SCAN) used 4.0 vCPU-minutes.", "Of these, the runs added for the analysis of the band edges (methods run: r²SCAN) used 2.9 vCPU-minutes.", "A calculation may also rest on runs that weren't added for it."]}}